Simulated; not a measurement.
{"what": "The passage of one Ir atom through monolayer 1H-WS₂ with one S vacancy in the upper face.", "series": ["Metals through monolayer 1H-WS₂ with one S vacancy in the upper face (the metal changes)", "Ir through openings in monolayer 1H-WS₂ (the opening changes)", "Ir through sheets with one chalcogen vacancy in the upper face (the sheet changes)"], "method": "Plane-wave PAW DFT in our DFT code, with a smooth cutoff about 570 eV, Gaussian smearing of 0.01 eV, a dipole correction and a search for lower electronic states at each minimum and top. Structures, and every value that names no other method, are from r²SCAN+rVV10 on Γ alone, at its own lattice constant. The values of HSE06+rVV10, rev-vdW-DF2, RPBE are single points at those structures, and not their own minima or saddles. HSE06's rVV10 has our DFT code's own fitted damping. RPBE has no dispersion. Each value under energies includes the change that r²SCAN+rVV10 gave on a Γ-centred 3×3 k-mesh. The periodic cell is neutral, with one guest, and the sheet free-standing, with no substrate, metal film or field. Energies are static, with no zero-point or thermal terms, and with collinear spin and no spin–orbit coupling.", "search": "The learned potential PET-MAD-S 1.6 proposed the structures: it dropped the atom on up to ten spots of each face (or of one, where they're alike) and put it at 16 random places in the sheet, all within 2.4 Å of the defect's middle, and relaxed 14 ways through, of which 3 had their minima relaxed in DFT. The minima and tops given here were then relaxed in r²SCAN+rVV10, with every atom free and the cell fixed, the tops by a climbing elastic band. The atom was also dropped into the widest channel in r²SCAN+rVV10 itself. The path is the lowest over all those hops, which may be joined through copies by symmetry. Hops that looked far lower than the highest weren't climbed. No path was tried on which the atom stays behind in place of one of the sheet's, so a lower route may exist.", "lab_check": "The barriers are unchecked, as we found no measured one for a metal's passage through a known opening. Against related measurements, mostly on supported sheets or bulk crystals, r²SCAN+rVV10 missed two of our marks. Taking a top under the free atom's energy plus 0.3 eV as passable, it gave 4 of 5 reported outcomes (3 of them inferred with DFT's help), but not the only one that was blocked, Au at bilayer silica. For K on graphene it gave a binding 46% (0.46 eV) stronger, and a height just over 7% lower, than those on graphite, against marks of 25% and 7%. It met our marks on 6 bond lengths in graphene's holes (1.2% off on average; 4 are EXAFS fits of N-doped carbon powders) and on adatoms' sites and magnetism (5 of 6 right, but not Co's site).", "known_errors": "The search can miss a lower path or minimum. A second one, with other random starts and twice the effort, moved 5 of 58 random cases' barriers by over 0.1 eV: one down by 0.4 eV (53%), and four up by 8 to 14%. Another learned potential led DFT to a barrier over 0.1 eV lower in 2 of 27 (by 4 to 5%), and to such a deeper minimum in 1 of 28 (by 7% of its binding). Cells about twice as large moved 10 barriers by 0.05 eV on average (1.5% of their mean, but 45% of the smallest), and their binding energies by up to 7%, though the cases that depend most on the k-mesh weren't among them. In 4 cases VASP, on the same structures, differed by up to 0.02 eV in the barrier (at most 8%) and up to 0.13 eV in the binding energy (29% of that one).", "definitions": "A minimum counts if the guest has pulled none of the sheet's atoms from its place and lies within 3.2 Å of the defect's axis, or else only where no other was found. A landing is the lowest such one that an atom dropped from that side relaxed into, which can lie within the sheet, or at which the proposed paths stopped at over 2.1 Å from the middle on that side, if the way from there has the same top. A barrier is the path's top over that landing, so it leaves out the energy to get away again afterwards. The binding energy is the free atom's and the empty sheet's, less that of the deepest minimum that counts, which needn't lie on the path. A height is over the sheet's middle plane, as that lies about the atom. The solid metal is fcc Ir.", "empty_sheet": {"cell": "W27S53", "unstrained_lattice_constant_A": 3.17, "faces_are_alike": false, "widest_straight_channel_radius_to_the_nuclei_A": 1.76, "cell_moment_muB": {"r²SCAN+rVV10": 0.0, "HSE06+rVV10": 0.0, "rev-vdW-DF2": 0.0, "RPBE": 0.0}, "highest_filled_and_lowest_empty_level_from_the_upper_vacuum_eV": {"r²SCAN+rVV10": [-5.93, -4.42], "HSE06+rVV10": [-6.2, -4.24]}, "about": "This is the lowest form that was found from starts near the plain cut. One whose atoms have hopped to other sites could be lower.", "largest_move_as_the_opening_relaxed_A": 0.14}, "free_atom_moment_muB": {"r²SCAN+rVV10": 3.0, "HSE06+rVV10": 3.0, "rev-vdW-DF2": 3.0, "RPBE": 3.0}, "outcome": "On the way from below the atom meets a trap, out of which it has to climb about 2.4 eV in r²SCAN+rVV10, more than the barrier from that side.", "energies": {"barrier_from_above_eV": {"r²SCAN+rVV10": 4.88, "HSE06+rVV10": 5.22, "rev-vdW-DF2": 4.79, "RPBE": 4.99}, "barrier_from_below_eV": {"r²SCAN+rVV10": 2.26, "HSE06+rVV10": 2.49, "rev-vdW-DF2": 2.28, "RPBE": 2.69}, "binding_energy_eV": {"r²SCAN+rVV10": 5.54, "HSE06+rVV10": 5.52, "rev-vdW-DF2": 5.7, "RPBE": 4.47}, "top_over_the_free_atom_eV": {"r²SCAN+rVV10": -0.67, "HSE06+rVV10": -0.3, "rev-vdW-DF2": -0.91, "RPBE": 0.52}, "deepest_minimum_over_the_solid_metal_eV": {"r²SCAN+rVV10": 2.04}, "top_over_the_solid_metal_eV": {"r²SCAN+rVV10": 6.92}, "deepest_minimum_over_an_adatom_on_the_perfect_sheet_eV": {"r²SCAN+rVV10": -2.74, "HSE06+rVV10": -2.83, "rev-vdW-DF2": -2.62, "RPBE": -2.41}, "top_over_an_adatom_on_the_perfect_sheet_eV": {"r²SCAN+rVV10": 2.14, "HSE06+rVV10": 2.39, "rev-vdW-DF2": 2.17, "RPBE": 2.58}}, "rates": {"about": "log₁₀ of the passages a second of an atom at the upper landing, by Arrhenius's law with an assumed, and not calculated, attempt frequency of 10¹³ per second. It leaves out getting away on the far side, and the atom's leaving by easier ways.", "at_100_C": {"r²SCAN+rVV10": -52.9, "HSE06+rVV10": -57.5, "rev-vdW-DF2": -51.7, "RPBE": -54.4, "spread_in_decades": 5.8}, "at_400_C": {"r²SCAN+rVV10": -23.5, "HSE06+rVV10": -26.1, "rev-vdW-DF2": -22.9, "RPBE": -24.4, "spread_in_decades": 3.2}}, "landing_from_above": {"height_A": 1.78, "nearest_neighbours_A": {"W": [2.51, 2.59, 2.59]}, "guest_hirshfeld_moment_muB": 0.74, "guest_bader_charge_e": -0.39, "largest_move_of_a_sheet_atom_A": 0.12, "cell_moment_muB": {"r²SCAN+rVV10": 1.0, "HSE06+rVV10": 1.0, "rev-vdW-DF2": 1.0, "RPBE": 1.0}, "highest_filled_and_lowest_empty_level_from_the_upper_vacuum_eV": {"r²SCAN+rVV10": [-5.48, -4.95], "HSE06+rVV10": [-5.91, -4.52]}}, "landing_from_below": {"height_A": -2.65, "nearest_neighbours_A": {"S": [2.21, 2.21, 2.28], "W": [2.65]}, "guest_hirshfeld_moment_muB": 0.65, "guest_bader_charge_e": 0.16, "largest_move_of_a_sheet_atom_A": 0.23, "cell_moment_muB": {"r²SCAN+rVV10": 1.0, "HSE06+rVV10": 1.0, "rev-vdW-DF2": 1.0, "RPBE": 1.0}, "highest_filled_and_lowest_empty_level_from_the_upper_vacuum_eV": {"r²SCAN+rVV10": [-5.58, -5.06], "HSE06+rVV10": [-5.85, -4.72]}}, "top_of_the_path": {"nearest_neighbours_A": {"S": [2.25], "W": [2.29, 2.29, 2.38]}, "guest_hirshfeld_moment_muB": 0.34, "guest_bader_charge_e": -0.56, "sheet_bonds_opened": ["S–W from 2.38 to 3.64 Å", "S–W from 2.38 to 3.64 Å"], "largest_move_of_a_sheet_atom_A": 0.95, "cell_moment_muB": {"r²SCAN+rVV10": 1.0, "HSE06+rVV10": 1.0, "rev-vdW-DF2": 1.0, "RPBE": 1.0}, "highest_filled_and_lowest_empty_level_from_the_upper_vacuum_eV": {"r²SCAN+rVV10": [-5.46, -5.21], "HSE06+rVV10": [-5.7, -5.07]}, "energy_of_bending_the_sheet_alone_eV": 8.04}, "path": {"about": "From above to below, in r²SCAN+rVV10, without the finer mesh. Energies count from the landing from above, and the images' include the smearing's entropy.", "steps": [{"minimum_eV": 0.0, "height_A": 1.78, "nearest_neighbours_A": {"W": [2.51, 2.59, 2.59]}}, {"hop": "climbed", "top_eV": 4.84, "images_height_A": [1.78, 1.66, 1.3, 0.65, 0.1, -0.35, -1.35, -1.69], "images_eV": [0.0, 0.27, 2.25, 4.64, 4.84, 4.44, 2.93, 2.39], "images_cell_moment_muB": [1.0, 1.0, 1.0, 1.0, 1.0, 1.0, 1.0, 1.0]}, {"minimum_eV": 2.39, "height_A": -1.69, "nearest_neighbours_A": {"S": [2.11], "W": [2.48, 2.48, 2.5]}}, {"hop": "climbed", "top_eV": 3.92, "images_height_A": [-1.69, -1.73, -1.82, -1.52, -1.55, -1.53, -1.48], "images_eV": [2.39, 2.6, 3.04, 3.62, 3.92, 3.67, 3.35], "images_cell_moment_muB": [1.0, 1.0, 1.0, 1.0, 1.0, 1.0, 1.0]}, {"minimum_eV": 3.35, "height_A": -1.48, "nearest_neighbours_A": {"S": [2.22, 2.25, 2.56], "W": [2.24, 2.72, 2.75]}}, {"hop": "climbed", "top_eV": 3.76, "images_height_A": [-1.48, -1.6, -1.86, -2.13, -2.5, -2.65], "images_eV": [3.35, 3.51, 3.76, 3.64, 2.89, 2.6], "images_cell_moment_muB": [1.0, 1.0, 1.0, 1.0, 1.0, 1.0]}, {"minimum_eV": 2.6, "height_A": -2.65, "nearest_neighbours_A": {"S": [2.21, 2.21, 2.28], "W": [2.65]}}], "crosses_this_far_from_the_axis_A": 0.0, "higher_paths_tops_eV": [5.07, 5.14]}, "structures": {"about": "Cartesian positions in Å, from r²SCAN+rVV10, of the guest and of 24 of the sheet's atoms about its way.", "cell": [[14.265, 8.236, 0.0], [-14.265, 8.236, 0.0], [0.0, 0.0, 17.0]], "empty": ["W 3.14 -1.81 -0.03", "W 1.51 0.87 -0.09", "S 3.07 0.00 1.52", "S 3.16 0.02 -1.60", "W 4.73 0.92 0.00", "W -1.51 0.87 -0.09", "S 0.00 0.00 -1.70", "W -3.16 3.64 0.00", "S -1.54 2.66 1.52", "S -1.60 2.73 -1.60", "W 0.00 3.63 -0.03", "S 1.54 2.66 1.52", "S 1.60 2.73 -1.60", "W 3.16 3.64 0.00", "W -3.14 -1.81 -0.03", "S -1.54 -2.66 1.52", "S -1.56 -2.75 -1.60", "W 1.57 -4.56 0.00", "W 0.00 -1.75 -0.09", "S 1.54 -2.66 1.52", "S 1.56 -2.75 -1.60", "W -4.73 0.92 0.01", "S -3.07 0.00 1.52", "S -3.16 0.02 -1.60"], "landing_from_above": ["Ir -0.06 0.03 1.75", "W 3.15 -1.82 0.00", "W 1.59 0.94 -0.03", "S 3.13 0.01 1.56", "S 3.17 0.01 -1.58", "W 4.75 0.92 0.00", "W -1.57 0.91 -0.04", "S 0.01 -0.01 -1.58", "W -3.16 3.66 0.00", "S -1.54 2.72 1.54", "S -1.59 2.76 -1.58", "W 0.01 3.67 -0.02", "S 1.58 2.74 1.55", "S 1.60 2.76 -1.59", "W 3.18 3.67 -0.01", "W -3.17 -1.84 -0.02", "S -1.58 -2.74 1.55", "S -1.59 -2.77 -1.59", "W 1.58 -4.57 0.00", "W -0.02 -1.85 -0.03", "S 1.55 -2.72 1.56", "S 1.58 -2.75 -1.58", "W -4.75 0.91 0.00", "S -3.13 -0.03 1.54", "S -3.18 -0.01 -1.58"], "landing_from_below": ["Ir -1.71 0.99 -2.77", "W 3.13 -1.81 -0.03", "W 1.50 0.92 -0.10", "S 3.05 0.01 1.52", "S 3.17 0.03 -1.59", "W 4.73 0.92 0.02", "W -1.49 0.86 -0.13", "S 0.07 -0.04 -1.78", "W -3.16 3.64 -0.03", "S -1.52 2.63 1.46", "S -1.55 2.92 -1.72", "W 0.03 3.65 -0.05", "S 1.53 2.67 1.53", "S 1.62 2.76 -1.61", "W 3.17 3.65 0.01", "W -3.15 -1.85 -0.05", "S -1.54 -2.66 1.53", "S -1.58 -2.78 -1.61", "W 1.57 -4.56 0.02", "W -0.04 -1.76 -0.10", "S 1.52 -2.65 1.52", "S 1.56 -2.76 -1.59", "W -4.73 0.91 -0.03", "S -3.04 0.00 1.46", "S -3.31 -0.12 -1.72"], "top_of_the_path": ["Ir 0.00 0.04 -0.27", "W 3.21 -1.79 -0.09", "W 1.99 1.14 0.07", "S 3.27 -0.04 1.62", "S 3.31 0.07 -1.60", "W 4.86 0.92 0.05", "W -1.99 1.14 0.07", "S 0.00 -0.62 -2.42", "W -3.21 3.76 0.08", "S -1.63 2.81 1.68", "S -1.65 2.85 -1.53", "W 0.00 3.62 0.07", "S 1.63 2.81 1.68", "S 1.65 2.85 -1.53", "W 3.21 3.76 0.08", "W -3.21 -1.79 -0.09", "S -1.49 -2.70 1.26", "S -1.88 -2.97 -1.82", "W 1.67 -4.65 -0.10", "W 0.00 -2.31 -0.66", "S 1.49 -2.70 1.26", "S 1.88 -2.97 -1.82", "W -4.86 0.92 0.05", "S -3.27 -0.04 1.62", "S -3.31 0.07 -1.60"]}, "run_times": ["relaxation with r²SCAN+rVV10 in our DFT code (3 atoms): 5 s on 8 vCPUs (AMD EPYC).", "starting structures, relaxed by the learned potential PET-MAD-S 1.6 (80 atoms): 53 s on 4 vCPUs (AMD EPYC).", "r²SCAN+rVV10 relaxations in our DFT code, with searches for lower electronic states, 28 runs (80 to 81 atoms): 63 to 622 s each on 16 vCPUs (AMD EPYC).", "a search for resting places and paths, by the learned potential PET-MAD-S 1.6 (81 atoms): 2,706 s on 8 vCPUs (AMD EPYC).", "r²SCAN+rVV10 climbing elastic band in our DFT code, with a search for lower electronic states at its top, 10 runs (81 atoms): 1,039 to 3,316 s each on 16 vCPUs (AMD EPYC).", "single points in our DFT code, with searches for lower electronic states, by r²SCAN+rVV10, rev-vdW-DF2, RPBE, 5 runs (1 to 81 atoms): 139 to 819 s each on 16 vCPUs (AMD EPYC).", "HSE06+rVV10 single point in our DFT code, started from r²SCAN+rVV10's, with searches for lower electronic states, 5 runs (1 to 81 atoms): 32 to 50 s each on one H200.", "single points in our DFT code, with searches for lower electronic states, by r²SCAN+rVV10 (80 atoms): 436 s on 16 vCPUs (AMD EPYC).", "r²SCAN+rVV10 relaxation of the solid metal in our DFT code (1 atoms): 9 s on 8 vCPUs (AMD EPYC)."]}